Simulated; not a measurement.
{"formula": "Cu5Sn", "space_group": "F-43m", "property": "Bader charges", "method": {"name": "r²SCAN, with Bader's analysis of the density", "program": "our DFT code", "known_error": "In our tests on over 100 crystals, our DFT code's and VASP's mean charges of an element differed by 0.01 e in the median, and by about 0.3 e at most, in perchlorates, where our DFT code's match a calculation with all the electrons."}, "notes": ["Sites are numbered by element in the order of the structure's list, and are given only where an element's atoms differ by 0.05 e or more.", "A Bader charge is not an oxidation state: in a salt it's usually smaller, and in an alloy it also counts how the atoms share the space.", "Our own script averages the atoms' charges, and gives any maximum of the density on a bond between two like atoms of a non-metal or metalloid to those atoms.", "Electrons between the atoms, as in an electride, count as an atom's unless the density has a maximum there.", "The values leave out spin–orbit coupling.", "The remaining notes are on the crystal's structure and ground state.", "r²SCAN puts grey tin, the reference for Sn, about 0.1 eV per atom too far below white tin, the metal (against the real difference in Mehl et al., arXiv:2010.07168). So a metal's formation energy can be about 0.1 eV too high for each Sn atom, as our fit to measured intermetallics also finds, with a wide scatter. That changes its energy above the hull only where elemental Sn is a competing phase."], "structure": {"cell": {"a": 6.846}, "sites": [["Cu", "4a", 0, 0, 0], ["Cu", "16e", 0.6255, 0.6255, 0.6255], ["Sn", "4c", 0.25, 0.25, 0.25]], "relaxed_in": "r²SCAN", "starting_structure": "a calculated one from the Open Quantum Materials Database"}, "values": {"mean_charges_e": {"Cu": -0.08, "Sn": 0.39}, "charges_of_unlike_sites_e": {"Cu1": 0.14, "Cu2": -0.13}, "mean_basin_volumes_Å3": {"Cu": 12.4, "Sn": 18.3}}, "ground_state": {"method": "r²SCAN", "program": "our DFT code", "energy_above_hull_meV_per_atom": 89, "magnetic_order": "none"}, "notes_on_the_results": {"notes": ["The remaining notes are on the crystal's structure and ground state.", "Another structure of this formula, one from our own calculations in space group P-62m, lies 48 meV per atom below the crystal."]}, "run_times": {"this_property": ["Our DFT code, r²SCAN single point with Bader charges (6 atoms, 10×10×10 k-mesh): 14 s on 4 vCPUs (Intel Xeon)."]}}